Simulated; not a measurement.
{"formula": "Fr2RbNiF6", "space_group": "I4/mmm", "property": "band gap", "method": {"name": "HSE06, without phonons or spin–orbit coupling, but for the values that name the coupling", "program": "dft", "known_error": "In our tests on 44 magnetic insulators of 3d metals, HSE06 missed the measured gap, mostly an edge of absorption, by 0.7 eV on average, and was usually too wide."}, "notes": ["The least direct gap is taken within one spin.", "Excitations within a partly filled d shell can absorb light far below this gap.", "That is with the moments along c, and is only an estimate, since a magnet's band edges may be other states in the two methods.", "Coordinates of k are in the reciprocal axes of the conventional cell.", "The remaining notes are on the crystal's structure and ground state.", "Nearly all the compounds of Fr from which the hull is built are copies of like elements' compounds, so a missing competing phase is likelier than usual.", "r²SCAN+U can choose the wrong magnetic order, or give one to a crystal that really has none."], "caution": "The crystal's structure or ground state is in some doubt; see the notes after the results.", "structure": {"cell": {"a": 6.411, "c": 9.431}, "sites": [["Fr", "4d", 0, 0.5, 0.25], ["Rb", "2a", 0, 0, 0], ["Ni", "2b", 0, 0, 0.5], ["F", "4e", 0, 0, 0.2862], ["F", "8h", 0.2986, 0.2986, 0]], "relaxed_in": "r²SCAN+U (U = 2.4 eV on Ni)", "starting_structure": "a guess, made by putting other elements into another crystal's structure, with its cell estimated from like compounds, by learned potentials and a fit to DFT's volumes"}, "values": {"band_gap_eV": 3.06, "gap_type": "indirect", "valence_top_at": "zone-boundary point k = (0.5, 0, 0.5)", "conduction_bottom_at": "zone-boundary point k = (0.5, 0.5, 0)", "least_direct_gap_eV": 3.12, "least_direct_gap_at": "zone-boundary point k = (0.5, 0.5, 0.5)", "band_gap_with_spin_orbit_eV": 3.06, "sizes_of_the_largest_moments_within_atomic_spheres_μB": {"Ni": 0.85}}, "ground_state": {"method": "r²SCAN+U", "program": "dft", "energy_above_hull_meV_per_atom": 0, "band_gap_eV": 1.18, "band_gap_with_spin_orbit_eV": 1.18, "magnetic_order": "ferromagnetic", "kind_of_order_is_decided_in_this_method": false}, "notes_on_the_results": {"notes": ["Both edges belong to the majority spin.", "Spin–orbit coupling doesn't change the gap in r²SCAN+U on this structure, and so is taken not to change HSE06's.", "The remaining notes are on the crystal's structure and ground state.", "The magnetic order is undecided, since the lowest states are too close to rank with confidence."]}, "run_times": {"this_property": ["HSE06 single point with band energies (10 atoms, 75 k-points, bands at 5 k-points, spin-polarised): 35 s on 32 vCPUs (Intel Xeon)."]}}